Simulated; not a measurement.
{"step": "cyclo[CCHCHCHCH]* → cyclo[CCCHCHCH]* + H*", "face": "ScSi(010)", "about": "Part of a network of reactions for the thermal atomic layer deposition of ScSi on itself. The slab was cut from the crystal at rev-vdW-DF2's lattice (a = 3.975, b = 9.870, c = 3.658 Å), and is 7.6 Å thick, with its lowest 50% of atoms held and Sc and Si outermost. In rev-vdW-DF2 it had the lowest surface energy of 26 endings of 9 low-index faces that aren't polar, each in its smallest cell, at chemical potentials midway between those of the film's equilibria with its two neighbouring solids. In rev-vdW-DF2's tests of this slab with Cl, CO and an adatom, a finer k-mesh than the energies' moved an energy of adsorption by up to 0.01 eV (0.6%), a wider cell (where the site was the same) by 0.007 eV (0.3%), and more held layers by 0.02 eV (1.1%), where the percentages are of those energies' mean size. Its low work function can bring the program's warning of density in the vacuum, but 7.5 Å more vacuum moved the energies of HN(CH₃)₂, CH₃ and Br by at most 0.001 eV (0.1% of their binding).", "method": "Plane-wave PAW DFT in our DFT code. rev-vdW-DF2 made the structures and vibrations, from starts that learned potentials proposed, and r²SCAN+rVV10, optB88-vdW and RPBE are single points on those structures. optB88-vdW is close kin to rev-vdW-DF2, so their agreement shows little, and RPBE has no dispersion, so it binds large fragments too weakly. A star marks what is adsorbed. Each fragment is alone in its cell on a clean face, where a film that grows is crowded and rough. Energies are electronic, with no zero-point energy unless they say so. The slab is Sc32Si32, with its lowest 32 atoms held, in a cell of 1.16 nm² by 25 Å, with a dipole correction. Its k-mesh is 2×2 shifted for structures and 3×3 for energies, which are extrapolated from a Gaussian smearing of 0.2 eV. Each energy had a search for lower electronic states. rev-vdW-DF2's also tested for a magnet, and the other methods have spin only where it found one. Wavenumbers are with the slab held still, so by the reduced mass the stretch of a bond to one of its atoms is too low, by up to about half where that atom is much the lighter. Reactants and products are each at their lowest found, and apart, from runs that aren't among those timed here. Atoms count as bonded within 1.22 times the sum of their covalent radii plus 0.1 Å, and hollows of different stacking aren't told apart.", "search": "The learned potential PET-MAD began 18 scans and 40 guesses with the bonds half made, and refined the lowest, which it also tried at 24 other places. Another learned potential climbed from 32 copies of the lowest tops. DFT tried 3 of the lowest paths, and a lower one may exist. Moves between sites and conformers are taken to be faster than the step. One calculator jumped between all these structures, which is the likely cause of any warning on its trajectory's energy.", "known_errors": ["Against 15 barriers of small molecules on Ru, Rh, Ir and NiAl, derived from measurements (three are those of functionals that match molecular beams, one of them RPBE), the mean absolute error was 0.41 eV (46% of the mean size) in rev-vdW-DF2, 0.50 (55%) in r²SCAN+rVV10, 0.35 (39%) in optB88-vdW and 0.16 (18%) in RPBE. On average rev-vdW-DF2 put the 7 from the gas 0.56 eV (77%) too low, the 5 splittings on the surface 0.29 eV (31%) too low and the 3 recombinations 0.28 eV (22%) too high. In rev-vdW-DF2, 29 differences between them of over 0.2 eV (0.87 on average) were 58% off, and 86% had the right sign. So rev-vdW-DF2 missed our pass mark (0.2 eV and 25%, with differences under 50% off and 85% right in sign). RPBE met it. Trends between faces are barely tested. No measured case had a halogen, a precursor or a large ligand, or was on Mo or a silicide.", "A random 162 steps were searched again on PET-MAD alone, about three times as hard and from another seed. In rev-vdW-DF2 its top was over 0.1 eV lower (about 14% of a typical barrier) in 24, and that much higher in 11. Only 10 of the lower ones were converged saddles that lead to the products, and those were at most 0.5 eV lower.", "As a test of the program alone, VASP made r²SCAN+rVV10 single points on the same structures for 1099 steps of smaller fragments without spin. Its barriers differed from our DFT code's by a mean 0.004 eV (0.6% of their mean size), and by at most 0.03."], "outcome": "The top is a saddle that was converged on DFT's forces, with a negative curvature along its mode. DFT relaxations from its two sides gave the structures before and after it. Those could stop at 0.05 eV/Å, so either may be a shelf and no true minimum.", "top_above_the_reactants_eV": {"rev-vdW-DF2": 1.21, "r²SCAN+rVV10": 1.25, "optB88-vdW": 1.26, "RPBE": 1.56, "range": "0.35 eV, 27% of their mean size (0.05 eV without RPBE)"}, "reaction_energy_eV": {"rev-vdW-DF2": 0.13, "r²SCAN+rVV10": 0.09, "optB88-vdW": 0.15, "RPBE": 0.4, "range": "0.31 eV, 161% of their mean size (0.06 eV without RPBE)", "signs": "agree"}, "rates": {"about": "By transition-state theory, at kT/h over the highest in free energy of the top and the two sides, with no tunnelling, diffusion or count of equivalent paths. Where two fragments meet, a constant is per site, and is to be multiplied by both coverages. The adsorbate's atoms vibrate harmonically on a rigid slab, with imaginary modes and those under 50 cm⁻¹ raised to that, which understates the entropy of what is loosely bound.", "°C": [200, 300, 400], "forward": {"rev-vdW-DF2_zero_point_change_to_the_top_eV": -0.24, "rev-vdW-DF2_prefactor_over_the_top_at_300_°C_per_s": "8.3e+12", "log10_rate_constant_per_s": {"rev-vdW-DF2": [2.5, 4.4, 5.8], "r²SCAN+rVV10": [2.1, 4.1, 5.5], "optB88-vdW": [2.0, 4.0, 5.4], "RPBE": [-1.2, 1.3, 3.1], "range": [3.7, 3.1, 2.7], "range_without_RPBE": [0.5, 0.4, 0.4]}}, "backward": {"rev-vdW-DF2_zero_point_change_to_the_top_eV": -0.04, "rev-vdW-DF2_prefactor_over_the_top_at_300_°C_per_s": "1.1e+13", "log10_rate_constant_per_s": {"rev-vdW-DF2": [1.9, 3.9, 5.3], "r²SCAN+rVV10": [1.1, 3.2, 4.7], "optB88-vdW": [1.6, 3.7, 5.1], "RPBE": [1.1, 3.2, 4.7], "range": [0.8, 0.7, 0.6], "range_without_RPBE": [0.8, 0.7, 0.6]}}}, "in_rev-vdW-DF2": {"apart": {"cyclo[CCHCHCHCH]*": "C to 2 Sc; C to 1 Sc (×4)", "cyclo[CCCHCHCH]*": "C to 2 Sc and 1 Si (×2); C to 1 Sc (×2)", "H*": "H to 2 Sc"}, "along_the_path": {"before": {"eV_against_the_top_on_the_structures_mesh": -0.64, "parting_C8–H9_Å": 1.14, "bonded": "C to 2 Sc and 1 Si (×2); C to 1 Sc (×2); H to 1 Sc"}, "top": {"eV_against_the_top_on_the_structures_mesh": 0.0, "parting_C8–H9_Å": 1.82, "bonded": "C to 2 Sc and 1 Si (×2); C to 1 Sc (×2); H to 1 Sc"}, "after": {"eV_against_the_top_on_the_structures_mesh": -0.97, "parting_C8–H9_Å": 3.41, "bonded": "C to 2 Sc and 1 Si (×2); C to 1 Sc (×2); H to 2 Sc"}}, "at_the_top": {"bonds_to_the_slab_Å": {"C1–Si(s)": [2.07], "C1–Sc(s)": [2.3, 2.63], "C2–Sc(s)": [2.44], "C6–Sc(s)": [2.42], "C8–Si(s)": [2.04], "C8–Sc(s)": [2.41, 2.59], "H9–Sc(s)": [1.89]}, "own_bonds_Å": {"C1–C2": 1.46, "C2–H3": 1.09, "C2–C4": 1.4, "C4–H5": 1.09, "C4–C6": 1.42, "C6–H7": 1.1, "C1–C8": 1.5, "C6–C8": 1.45}, "bader_charge_e": -2.32, "bader_charges_e": {"C1": -0.78, "C2": -0.23, "H3": 0.01, "C4": -0.07, "H5": 0.03, "C6": -0.23, "H7": 0.0, "C8": -0.65, "H9": -0.39}, "work_function_eV": {"clean": 2.93, "with_it": 3.45}, "d_band_centre_of_the_bonded_atoms_when_clean_eV": 1.38, "largest_move_of_a_slab_atom_Å": 0.21, "wavenumbers_cm-1": "730i 109 161 181 221 256 339 450 589 611 684 703 795 822 860 919 1020 1031 1054 1098 1246 1326 1358 1383 2991 3056 3096", "structure_Å": "C1 0.00 0.00 1.27; C2 1.09 -0.27 2.21; H3 1.80 0.47 2.60; C4 0.94 -1.57 2.73; H5 1.57 -2.02 3.50; C6 -0.19 -2.19 2.14; H7 -0.66 -3.11 2.54; C8 -0.86 -1.23 1.29; H9 -2.54 -1.07 1.98; Si(s) -0.37 -0.73 -0.63; Sc(s) -0.52 1.89 0.07; Sc(s) 2.25 -0.74 0.12; Sc(s) -0.16 -3.40 0.05; Sc(s) -2.95 -0.82 0.15"}}, "run_times": ["a search for a fragment's poses with the learned potential PET-MAD (73 atoms): 521 s on 16 vCPUs (AMD EPYC).", "a search for a step's saddles with the learned potential PET-MAD (73 atoms): 749 s on 16 vCPUs (Intel Xeon).", "rev-vdW-DF2 search for a saddle and its ends in our DFT code, with the learned potential PET-MAD choosing the steps (73 atoms): 571 s on 16 vCPUs (AMD EPYC).", "rev-vdW-DF2 relaxation of a slab in our DFT code (64 atoms): 66 s on 16 vCPUs (Intel Xeon).", "rev-vdW-DF2 single point on a slab in our DFT code, with a search for lower electronic states, 3 runs (64 to 73 atoms): 26 to 242 s each on 16 vCPUs (AMD EPYC, Intel Xeon).", "r²SCAN+rVV10 single point on a slab in our DFT code, with a search for lower electronic states, 2 runs (64 to 73 atoms): 99 to 130 s each on 16 vCPUs (AMD EPYC).", "optB88-vdW single point on a slab in our DFT code, with a search for lower electronic states, 2 runs (64 to 73 atoms): 34 to 46 s each on 16 vCPUs (AMD EPYC).", "RPBE single point on a slab in our DFT code, with a search for lower electronic states, 2 runs (64 to 73 atoms): 27 to 48 s each on 16 vCPUs (AMD EPYC, Intel Xeon).", "searches for saddles and their ends with a learned potential, and not DFT (73 atoms): 16 s on one shared H100.", "rev-vdW-DF2 force constants of an adsorbate by finite differences in our DFT code, 2 runs (73 atoms): 405 to 800 s each on 16 vCPUs (AMD EPYC, Intel Xeon)."]}